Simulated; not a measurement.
{"material": "amorphous In₆₇Sn₃₃ oxide", "nominal_atomic_percent": {"In": 25.14, "O": 62.48, "Sn": 12.38}, "how_its_cells_were_made": "The learned potential PET-MAD-S 1.6 cooled 6 melts of about 100 atoms (starting temperature 3700 to 4100 K) at 81 to 91 K/ps, with its pressure corrected to DFT's, to 45% of their starting temperature, and then to 300 K in a few ps. VASP, in r²SCAN+rVV10 without spin, then relaxed each glass's atoms and volume at 0 K. Springs kept the hot anions from pairing. So fast a quench leaves more disorder than a real glass has, and the composition may really crystallise or unmix.", "cell": "Number 1 of 6. One cell's values scatter about the glass's.", "atoms_in_the_cell": {"In": 24, "O": 60, "Sn": 12}, "structure": {"method": "A learned potential's quench, last relaxed in r²SCAN+rVV10 by our DFT code.", "cubic_cell_side_angstrom": 10.821, "positions_angstrom": {"In": [[4.9, 9.7, 9.36], [7.23, 0.3, 6.47], [6.47, 4.17, 2.21], [0.93, 2.66, 9.82], [0.56, 0.38, 2.02], [2.24, 0.69, 6.95], [1.73, 2.98, 4.21], [8.09, 5.95, 5.93], [4.37, 5.1, 10.32], [10.34, 0.24, 4.85], [7.39, 4.04, 8.6], [7.5, 7.2, 9.1], [5.48, 8.51, 4.12], [8.63, 8.39, 4.12], [6.56, 0.42, 2.44], [8.62, 0.92, 9.83], [3.72, 2.09, 0.68], [4.95, 6.83, 7.13], [3.34, 8.47, 1.42], [10.19, 2.71, 7.0], [2.39, 8.54, 5.41], [0.37, 5.83, 3.94], [9.94, 9.16, 7.39], [9.01, 9.46, 1.18]], "O": [[5.91, 10.63, 4.44], [8.14, 8.0, 0.1], [6.98, 7.58, 5.19], [9.17, 4.52, 7.21], [8.75, 9.84, 5.61], [10.69, 6.18, 1.85], [10.06, 9.5, 3.0], [9.67, 6.8, 4.87], [1.9, 1.04, 3.45], [3.88, 2.33, 4.73], [0.98, 3.99, 8.0], [8.88, 1.74, 5.64], [8.8, 5.32, 9.79], [3.4, 5.88, 8.47], [7.62, 5.99, 1.95], [7.51, 4.31, 4.75], [3.61, 9.33, 3.38], [10.28, 10.78, 0.1], [9.15, 7.26, 7.78], [5.93, 8.25, 8.32], [4.57, 0.89, 2.14], [7.72, 0.25, 0.8], [0.69, 9.75, 6.04], [9.87, 1.34, 3.14], [0.82, 6.25, 9.87], [7.2, 8.9, 2.6], [8.47, 3.53, 1.91], [2.6, 3.82, 10.58], [5.01, 4.57, 3.62], [6.81, 5.8, 7.59], [7.06, 2.15, 9.32], [6.37, 2.36, 6.67], [0.5, 8.87, 8.96], [1.51, 9.47, 1.22], [1.74, 1.28, 0.46], [4.19, 7.21, 5.2], [5.54, 0.09, 7.71], [5.09, 3.63, 0.85], [3.23, 8.35, 7.35], [2.16, 4.63, 2.71], [3.32, 2.43, 7.57], [1.25, 0.78, 8.71], [0.84, 1.8, 5.85], [10.52, 3.87, 4.26], [4.63, 4.76, 6.27], [6.78, 2.28, 3.49], [1.94, 7.17, 3.83], [8.56, 10.54, 8.14], [4.3, 0.9, 9.89], [4.86, 7.09, 2.54], [2.19, 4.77, 5.28], [2.96, 8.96, 9.92], [5.24, 9.02, 0.57], [3.35, 10.44, 5.7], [5.24, 3.9, 8.83], [9.81, 2.43, 9.02], [3.05, 6.49, 0.62], [0.97, 6.66, 7.17], [6.07, 6.27, 10.47], [0.02, 3.93, 0.48]], "Sn": [[3.84, 0.46, 3.96], [2.86, 4.36, 7.18], [5.19, 1.95, 8.41], [10.44, 5.7, 8.31], [2.04, 7.51, 8.69], [5.61, 3.37, 5.13], [9.23, 5.12, 0.96], [6.43, 7.5, 1.2], [1.35, 10.24, 10.17], [3.52, 5.84, 3.84], [8.77, 2.9, 3.88], [1.49, 5.27, 0.82]]}}, "density": {"method": "The volume that VASP's r²SCAN+rVV10 gave after the learned potential's quench.", "known_error": "It was 4% from the measured density (root mean square) in 45 oxide glasses and dense films.", "g_per_cm3": 6.74}, "thermal_conductivity": {"method": "Calculated by the harmonic theory of Allen and Feldman, in r²SCAN+rVV10 without spin, by our plane-wave PAW DFT code. That relaxed the cell's atoms again at its volume, to 0.003 eV/Å, and found its force constants by perturbation theory, at 500 eV and Γ. They were interpolated to 4×4×4 wavevectors, with the long-ranged forces of the Born charges. A mode's diffusivity sums its couplings to the others by the heat flux, and we gave that sum's delta function a Gaussian's standard deviation of 1.1 meV, which is four spacings of the lower half of the modes. The modes have Bose–Einstein statistics, and the structure is frozen at every temperature. Anharmonicity, the long free paths of sound waves, any electrons' heat and a film's interfaces are left out.", "known_error": "It usually reads low, and it failed its check on films. For about 55 bulk oxide glasses at room temperature, it gave a median 0.8 of the measured value, and 0.65 to 1.1 for eight in ten. About a quarter of those were measured as diffusivities, which we multiplied by our own heat capacities. For 19 oxide and nitride films the median was 0.8 too, but that range was 0.5 to 1.6, and it predicted the changes between one laboratory's films no better than assuming none. In–Zn and In–Ga–Zn oxides read 0.45 to 0.75, and no oxide of Hf or Zr could be checked. Other temperatures are nearly unchecked, and the cold values can be much lower still, as Si₃N₄'s was at 100 K.", "at_300_k_w_per_m_k": 0.786, "along_x_y_and_z_at_300_k_w_per_m_k": [0.843, 0.766, 0.748], "by_temperature_w_per_m_k": {"100 K": 0.435, "150 K": 0.573, "200 K": 0.67, "250 K": 0.738, "300 K": 0.786, "400 K": 0.844, "500 K": 0.875, "600 K": 0.894}}, "dielectric_response": {"method": "Perturbation theory in r²SCAN+rVV10 by our DFT code, on a shifted 2×2×2 mesh, with the ions' part from the harmonic modes at Γ. One soft mode can dominate that part in a cell.", "known_error": "These weren't themselves checked against measurements. In 356 oxide cells both constants were a median 2% above those of a method in VASP, whose static constant erred by about 25% against measured oxides. That one was 1.6 to 1.8 times too high for five of nine films with much La or Zr, and only 0.4 to 0.6 of the four highest measured constants, those of Nb₂O₅, SrTa₂O₆, LaLuO₃ and a bismuth borate.", "electronic_dielectric_constant": 4.34, "static_dielectric_constant": 14.1, "mean_born_charges_e": {"In": 3.29, "O": -2.12, "Sn": 4.01}}, "run_times": ["r²SCAN+rVV10 relaxation, perturbation theory with a field and Allen–Feldman sums in our DFT code (96 atoms): 667 s on 16 vCPUs (AMD EPYC)."]}